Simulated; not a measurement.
{"formula": "C22H12Cl2N2O", "space_group": "P-1", "property": "refractive index and optical absorption", "method": {"name": "r²SCAN+rVV10 by independent particles, moved to HSE06's gap, without excitons, local fields, phonons or spin–orbit coupling", "program": "dft", "known_error": "In our tests on three crystals of molecules or rare-gas atoms the refractive index was 6 to 9% too high, partly because their relaxed cells are denser than the measured ones."}, "notes": ["Local fields, which are strong in a molecule or a molecular ion, would lower the index most along its bonds, and can halve the birefringence, though they hardly changed a carbonate's.", "The onsets rest on HSE06's gap, which is too narrow in such crystals, and leave out excitons, which lower a real edge and so take back much of that error, or reverse it. In our two tests, that gap lay 0.3 and 0.4 eV above the measured edge of absorption.", "Coordinates of k are in the reciprocal axes of the conventional cell.", "The remaining notes are on the crystal's structure and ground state.", "In a crystal of molecules, the gap in r²SCAN+rVV10 was typically 35 to 45% narrower than by G₀W₀ in our tests."], "caution": "Some of these results are doubtful; see the notes after them.", "values": {"refractive_index_at_long_wavelengths": 1.91, "electronic_permittivity": 3.63, "refractive_index_at_589_nm": 2.01, "refractive_index_at_589_nm_by_polarisation": {"at 42° from c": 1.7, "at 36° from b": 2.13, "at 23° from a": 2.17}, "birefringence_at_long_wavelengths": 0.388, "birefringence_at_589_nm": 0.477, "abbe_number": 8.5, "onset_of_direct_absorption_at_1_per_μm_eV": 2.85, "onset_above_band_gap_eV": 0.01, "onset_of_direct_absorption_at_10_per_μm_eV": 2.92, "direct_absorption_at_589_nm_per_μm": 0, "efficiency_of_an_ideal_solar_cell_0.5_μm_thick_by_direct_absorption_percent": 3.7}, "structure": {"cell": {"a": 7.634, "b": 8.903, "c": 13.386, "alpha": 78.43, "beta": 85.64, "gamma": 72.84}, "sites": [["C", "2i", 0.0079, 0.3747, 0.3515], ["C", "2i", 0.0208, 0.9835, 0.3162], ["C", "2i", 0.0609, 0.8388, 0.271], ["C", "2i", 0.0941, 0.1125, 0.2948], ["C", "2i", 0.1088, 0.5314, 0.589], ["C", "2i", 0.128, 0.9814, 0.6129], ["C", "2i", 0.1436, 0.8303, 0.5916], ["C", "2i", 0.248, 0.1376, 0.1219], ["C", "2i", 0.2449, 0.7591, 0.2328], ["C", "2i", 0.2444, 0.1414, 0.2262], ["C", "2i", 0.2463, 0.5855, 0.5285], ["C", "2i", 0.2386, 0.0788, 0.5695], ["C", "2i", 0.253, 0.6579, 0.1638], ["C", "2i", 0.265, 0.7331, 0.5307], ["C", "2i", 0.3989, 0.1515, 0.06], ["C", "2i", 0.3973, 0.1651, 0.2657], ["C", "2i", 0.4076, 0.7732, 0.2656], ["C", "2i", 0.4198, 0.5734, 0.1276], ["C", "2i", 0.42, 0.4098, 0.8387], ["C", "2i", 0.4236, 0.3108, 0.77], ["C", "2i", 0.4514, 0.8214, 0.7957], ["C", "2i", 0.4495, 0.8302, 0.8982], ["H", "2i", 0.0977, 0.413, 0.5904], ["H", "2i", 0.1131, 0.4109, 0.3024], ["H", "2i", 0.1261, 0.6479, 0.1384], ["H", "2i", 0.3378, 0.5076, 0.4821], ["H", "2i", 0.2979, 0.2979, 0.7458], ["H", "2i", 0.3735, 0.7765, 0.4894], ["H", "2i", 0.334, 0.8049, 0.7636], ["H", "2i", 0.3311, 0.8208, 0.9464], ["H", "2i", 0.3964, 0.1472, 0.98], ["H", "2i", 0.4052, 0.8488, 0.32], ["H", "2i", 0.3976, 0.1672, 0.3465], ["H", "2i", 0.4257, 0.4954, 0.0743], ["O", "2i", 0.0657, 0.2183, 0.7334], ["N", "2i", 0.0067, 0.775, 0.6489], ["N", "2i", 0.3315, 0.1575, 0.5311], ["Cl", "2i", 0.0642, 0.1122, 0.0652], ["Cl", "2i", 0.2106, 0.5141, 0.8857]], "relaxed_in": "r²SCAN+rVV10", "starting_structure": "a measured one from the Crystallography Open Database"}, "ground_state": {"method": "r²SCAN+rVV10", "program": "dft", "energy_above_hull_meV_per_atom": 320, "magnetic_order": "none"}, "notes_on_the_results": {"notes": ["Every transition is moved up by 0.67 eV, which makes the least direct gap 2.85 eV, as in HSE06. That is also its band gap, to within 0.02 eV.", "The transition across r²SCAN+rVV10's least direct gap, at the zone-boundary point k = (0, 0.5, 0.5), is weak: its Kane energy 2|p|²/m is 0.24 eV, as a mean over polarisations. That is summed over the 2 transitions within about 0.03 eV of the lowest. The first transition at that point whose mean Kane energy is 1 eV or more lies 1.23 eV higher. But absorption is strong just above that gap, so the transition across the least direct gap doesn't describe the edge.", "Some polarisation reaches 1 per μm at 2.85 eV, but from 3.12 to 3.64 eV none does, and only at 3.83 eV do they all. The first polarisation lies at 39° from b and the last at 34° from c, 75° apart. In between, the strongest absorption falls back to 0.00 per μm, at 3.24 eV.", "Up to 10 eV, the mean ε₂, smoothed by 0.1 eV, has peaks of 1.5 at 3.0 eV, 4.5 at 4.2 eV, 3.6 at 5.4 eV and 1.8 at 8.8 eV.", "Sunlight (AM1.5G) offers 2.8 mA/cm² above the band gap of 2.84 eV, of which a film 500 nm thick on a mirror, with no reflection at its front, absorbs 1.6. With only the radiative loss of a perfect absorber with that gap, a film's efficiency would be 3.7%.", "A weaker band lies below the main absorption, and the onset at 1 per μm may be either's.", "The remaining notes are on the crystal's structure and ground state.", "Its volume ends 7% smaller than in the measured structure from which it began. The calculation leaves out thermal and zero-point expansion."]}, "run_times": {"this_property": ["HSE06 single point with band energies (78 atoms, 8 k-points, bands at 5 k-points): 85 s on 32 vCPUs (Intel Xeon).", "r²SCAN+rVV10 single point with independent-particle optics (78 atoms, 24 k-points, 12-point k-mesh for the optics, 328 bands, k·p interpolation between the k-points): 75 s on 16 vCPUs (Intel Xeon).", "r²SCAN+rVV10 single point with independent-particle optics (78 atoms, 24 k-points, 1 k-point for the optics, 103 empty bands): 35 s on 16 vCPUs (AMD EPYC).", "Together these used 75 vCPU-minutes."]}}